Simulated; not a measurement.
{"material": "amorphous SiO₂/largely crystalline HfO₂ with an oxide layer of 75% Ba and 25% Sc", "family": "dipole layers between amorphous silica and largely crystalline hafnia", "design": {"dopant": "Ba", "codopant": "Sc", "share": 25}, "added_cations_1e14_per_cm2": {"Ba": 5.44, "Sc": 1.81}, "method": "Learned potentials made this structure. NEP89 quenched the two films, and PET-MAD relaxed them, and then, with every mass set to 25 u, melted the middle of the stack at 5000 K, held it at 3200 K for 4.5 ps, cooled it to 1400 K in 9 ps and then to 100 K, and relaxed it. r²SCAN at 500 eV (PAW, Γ point, dipole correction) then relaxed it for up to 12 steps, towards 0.12 eV/Å. Atoms tagged 0 stayed where the potentials put them, and those tagged 2 moved as one body. The undoped stacks' and crystalline oxides' values were calculated beforehand in the DFT code, with the same PAW files. A threshold shift is the vacuum step of a blank, which is the same stack with a layer of HfO₂, less this stack's.", "check_against_measurements": "This method missed its check: for six elements, differences between mean shifts were 0.32 V off, where 0.25 was allowed and predicting no change gives 0.44. That supports a large change's direction, and not its size. The other quantities are unchecked. No measured shift was compared for Ba. Measured with Sc alone, in other stacks: −0.05 V for a whole film of its oxide, with fixed charge taken out (Adachi et al., ECS Transactions 11(4), 157, 2007).", "limits": "There is no silicon channel, gate metal or fixed charge, and the layer was put at the interface by hand. The potentials have no explicit long-range electrostatics. PET-MAD's energies favour large dipoles more than r²SCAN's do, so it probably exaggerates differences between layers. The slab's free faces can set its gap. The melt's height is fixed by an assumed volume for each oxide, which the added thickness mostly repeats.", "note": "This is one small glass. Its step scatters from glass to glass by 0.6 to 1.2 V, depending on the layer, so only the mean of many is a prediction. A state's shares are as the DFT code divides it among the atoms, and another division would give other shares.", "zero_of_the_shifts": "The blank only adds HfO₂ to HfO₂, which should shift nothing, yet its vacuum step lies 0.26 ± 0.05 V from that of the stack with no layer, for an unknown cause. So the zero of these shifts is unsure by about that much, and those from the blank were mostly more negative than the measured ones.", "threshold_shift_of_all_cells_V": {"mean": -1.13, "standard_error": 0.088, "cells": 126, "mean_from_the_stack_with_no_layer": -0.873}, "r2SCAN": {"vacuum_step_hafnia_less_silica_eV": 0.535, "slab_gap_eV": 3.484, "highest_filled_state_shares": {"O": 0.9, "Si": 0.0, "Hf": 0.01, "Ba": 0.06, "Sc": 0.03}, "lowest_empty_state_shares": {"O": 0.71, "Si": 0.24, "Hf": 0.0, "Ba": 0.04, "Sc": 0.0}, "threshold_shift_V": -2.376, "largest_force_left_eV_per_angstrom": 0.086, "dopants": {"Ba": {"effective_coordination_number": 4.94, "oxygen_bond_angstrom": 2.671, "share_of_its_oxygens_on_Si": 0.38, "share_of_its_oxygens_on_Hf": 0.57}, "Sc": {"effective_coordination_number": 5.07, "oxygen_bond_angstrom": 2.082, "share_of_its_oxygens_on_Si": 0.0, "share_of_its_oxygens_on_Hf": 0.91}}, "Si_O_Si_bridges": 46, "oxygens_on_one_Si": 4, "O_O_bonds": 0}, "structure_from_the_learned_potentials": {"cell_angstrom": [10.5, 10.5, 30.0], "elements": "O Si O Si O O Si Si O Si O Si O O O O Si O O O O Si Si O O O Si O O O O O Si O O O O Si O O O O Si O O Si Si Si O O O Si O O Si O O O O O O Si Si O O O O O Si Si Si Si O Hf O O Hf O O O Hf Hf O O O Hf O Hf O Hf O O Hf O O O O Hf O O O O O Hf Hf O O Hf Hf O O Hf Hf O Hf O O Hf O O O O O O O O Hf O Hf O Hf O O O O O O Hf O O O Hf Hf Hf O O Ba Ba Ba Ba O O Sc Ba Sc O O Ba O O O", "tags": "00111000011111000101011110011001010101110110101111110011011000000000001111222222211212111121222212111111212122222222212111122221112212121111211111111111111111111", "positions_angstrom": [[10.264, 2.8, 5.648], [2.263, 7.018, 7.192], [3.58, 10.35, 13.059], [7.57, 0.859, 13.56], [4.258, 7.274, 10.846], [3.798, 2.827, 8.437], [10.419, 5.594, 7.688], [8.931, 3.667, 6.156], [3.517, 6.931, 6.189], [5.015, 6.826, 12.244], [5.684, 1.937, 10.104], [4.082, 2.389, 9.953], [8.208, 4.359, 11.926], [5.516, 9.849, 11.153], [2.628, 7.058, 8.772], [5.298, 7.05, 8.013], [6.586, 6.3, 8.605], [7.626, 1.448, 15.023], [7.691, 7.498, 8.67], [8.865, 6.588, 10.853], [1.378, 5.684, 7.009], [10.414, 0.79, 12.632], [5.018, 9.706, 12.712], [8.954, 2.541, 10.091], [0.489, 0.194, 11.243], [4.754, 1.205, 6.496], [3.985, 2.627, 6.833], [9.017, 0.064, 13.171], [1.058, 0.669, 13.761], [5.816, 10.239, 8.466], [1.142, 0.468, 6.278], [6.621, 6.484, 12.336], [9.658, 3.0, 8.718], [2.909, 0.419, 15.527], [2.437, 2.69, 6.284], [2.074, 4.197, 13.277], [10.167, 6.987, 8.464], [7.568, 5.707, 11.289], [3.519, 3.44, 11.039], [6.248, 10.371, 13.555], [7.506, 3.908, 5.37], [1.678, 8.355, 10.782], [5.244, 0.341, 9.911], [3.308, 9.922, 7.588], [9.99, 2.364, 12.44], [5.055, 7.336, 6.426], [0.647, 9.493, 10.174], [9.072, 7.522, 9.515], [6.571, 5.519, 10.03], [7.433, 1.92, 12.306], [9.62, 8.91, 10.084], [2.978, 4.621, 12.064], [1.452, 8.335, 6.684], [1.031, 9.946, 8.684], [2.698, 7.13, 10.365], [3.633, 0.789, 10.02], [5.306, 8.948, 6.202], [2.186, 5.78, 11.143], [2.423, 10.415, 19.028], [5.923, 6.235, 5.56], [10.247, 4.506, 8.87], [1.723, 9.815, 7.263], [6.281, 4.722, 6.131], [6.855, 5.044, 7.621], [4.933, 3.802, 6.203], [8.547, 2.899, 7.539], [9.44, 5.187, 6.466], [0.447, 2.175, 8.133], [0.943, 2.064, 6.563], [4.836, 10.209, 7.16], [2.372, 10.174, 14.222], [8.625, 2.802, 11.653], [4.222, 0.063, 20.981], [0.7, 9.12, 19.29], [0.715, 6.356, 24.566], [0.71, 8.798, 24.628], [9.464, 2.41, 24.205], [2.46, 6.405, 22.608], [4.21, 6.355, 24.565], [2.462, 1.158, 22.624], [2.461, 7.651, 24.197], [4.13, 3.903, 18.733], [4.221, 2.532, 20.353], [9.461, 9.13, 22.815], [7.498, 8.939, 17.188], [5.964, 2.41, 24.206], [0.736, 2.489, 20.75], [6.032, 1.595, 20.466], [5.348, 5.721, 18.678], [2.505, 6.514, 20.446], [5.958, 6.409, 22.607], [4.652, 8.757, 17.483], [0.714, 4.992, 23.09], [2.462, 3.876, 22.808], [7.712, 8.798, 24.63], [0.712, 3.554, 24.624], [7.738, 0.085, 20.932], [9.461, 7.654, 24.198], [4.171, 5.175, 20.967], [2.497, 7.975, 18.967], [9.058, 8.183, 19.74], [6.287, 8.121, 19.527], [5.949, 0.261, 18.957], [9.661, 6.535, 20.57], [4.212, 10.244, 23.106], [2.31, 2.687, 18.706], [9.464, 6.406, 22.611], [9.684, 6.358, 16.898], [7.713, 10.246, 23.108], [5.963, 3.88, 22.811], [7.713, 1.112, 24.583], [2.462, 2.408, 24.206], [0.712, 10.244, 23.106], [9.466, 3.876, 22.806], [7.715, 4.992, 23.087], [0.715, 1.111, 24.582], [4.21, 8.796, 24.626], [9.509, 1.435, 20.433], [4.213, 1.11, 24.581], [7.825, 5.357, 17.306], [4.153, 7.735, 20.808], [5.281, 6.549, 15.849], [2.477, 5.238, 18.855], [5.963, 9.134, 22.818], [7.715, 3.555, 24.62], [5.962, 1.162, 22.624], [5.961, 7.652, 24.197], [0.814, 7.716, 20.749], [7.715, 9.525, 19.097], [7.802, 2.641, 20.687], [4.212, 4.992, 23.089], [2.461, 9.13, 22.815], [7.696, 5.482, 20.698], [9.463, 1.157, 22.625], [0.633, 10.465, 20.943], [7.71, 6.357, 24.561], [4.214, 3.471, 16.792], [2.464, 1.396, 20.404], [0.792, 5.204, 20.993], [9.549, 0.083, 18.808], [4.211, 3.553, 24.622], [7.929, 4.109, 19.042], [4.162, 9.203, 19.382], [5.734, 6.457, 20.504], [0.594, 5.315, 16.058], [1.785, 8.685, 14.367], [1.957, 2.953, 15.731], [0.39, 6.442, 13.558], [5.364, 0.546, 16.426], [6.204, 4.429, 15.409], [6.192, 3.104, 18.785], [9.508, 2.898, 18.823], [6.143, 7.319, 17.347], [2.821, 7.192, 16.499], [0.811, 3.926, 19.326], [9.818, 5.453, 18.906], [4.898, 8.148, 13.155], [9.548, 9.696, 15.847], [0.17, 8.058, 17.553], [4.3, 5.435, 12.682], [9.207, 7.225, 15.206]]}, "structure_after_r2SCAN": {"cell_angstrom": [10.5, 10.5, 30.0], "elements": "O Si O Si O O Si Si O Si O Si O O O O Si O O O O Si Si O O O Si O O O O O Si O O O O Si O O O O Si O O Si Si Si O O O Si O O Si O O O O O O Si Si O O O O O Si Si Si Si O Hf O O Hf O O O Hf Hf O O O Hf O Hf O Hf O O Hf O O O O Hf O O O O O Hf Hf O O Hf Hf O O Hf Hf O Hf O O Hf O O O O O O O O Hf O Hf O Hf O O O O O O Hf O O O Hf Hf Hf O O Ba Ba Ba Ba O O Sc Ba Sc O O Ba O O O", "tags": "00111000011111000101011110011001010101110110101111110011011000000000001111222222211212111121222212111111212122222222212111122221112212121111211111111111111111111", "positions_angstrom": [[10.264, 2.8, 5.648], [2.263, 7.018, 7.192], [3.822, 10.517, 12.994], [7.769, 0.873, 13.564], [4.302, 7.35, 10.839], [3.798, 2.827, 8.437], [10.419, 5.594, 7.688], [8.931, 3.667, 6.156], [3.517, 6.931, 6.189], [5.074, 6.896, 12.244], [5.79, 1.976, 10.017], [4.183, 2.413, 9.944], [8.197, 4.343, 11.903], [5.726, 9.911, 11.149], [2.628, 7.058, 8.772], [5.298, 7.05, 8.013], [6.586, 6.3, 8.605], [7.831, 1.584, 14.967], [7.691, 7.498, 8.67], [8.89, 6.557, 10.814], [1.378, 5.684, 7.009], [10.582, 0.882, 12.601], [5.223, 9.78, 12.712], [8.965, 2.525, 10.072], [0.57, 0.23, 11.201], [4.754, 1.205, 6.496], [3.985, 2.627, 6.833], [9.229, 0.12, 13.186], [1.285, 0.81, 13.661], [5.816, 10.239, 8.466], [1.142, 0.468, 6.278], [6.674, 6.54, 12.292], [9.658, 3.0, 8.718], [3.131, 0.56, 15.458], [2.437, 2.69, 6.284], [2.17, 4.172, 13.215], [10.167, 6.987, 8.464], [7.588, 5.703, 11.274], [3.689, 3.495, 11.016], [6.481, 10.348, 13.577], [7.506, 3.908, 5.37], [1.697, 8.351, 10.779], [5.347, 0.376, 9.921], [3.308, 9.922, 7.588], [10.091, 2.433, 12.376], [5.055, 7.336, 6.426], [0.667, 9.494, 10.181], [9.078, 7.528, 9.516], [6.575, 5.515, 10.019], [7.541, 1.866, 12.269], [9.638, 8.91, 10.094], [3.079, 4.643, 12.036], [1.452, 8.335, 6.684], [1.031, 9.946, 8.684], [2.75, 7.152, 10.363], [3.743, 0.814, 10.06], [5.306, 8.948, 6.202], [2.274, 5.776, 11.094], [2.977, 10.501, 18.87], [5.923, 6.235, 5.56], [10.247, 4.506, 8.87], [1.723, 9.815, 7.263], [6.281, 4.722, 6.131], [6.855, 5.044, 7.621], [4.933, 3.802, 6.203], [8.547, 2.899, 7.539], [9.44, 5.187, 6.466], [0.447, 2.175, 8.133], [0.943, 2.064, 6.563], [4.836, 10.209, 7.16], [2.606, 10.329, 14.145], [8.685, 2.807, 11.638], [4.758, 0.141, 20.823], [1.253, 9.203, 19.152], [1.254, 6.434, 24.405], [1.249, 8.876, 24.467], [10.004, 2.488, 24.044], [3.0, 6.483, 22.447], [4.75, 6.433, 24.404], [3.001, 1.236, 22.463], [3.0, 7.729, 24.036], [4.643, 3.996, 18.616], [4.757, 2.605, 20.202], [10.0, 9.208, 22.654], [8.001, 9.045, 17.05], [6.503, 2.488, 24.044], [1.262, 2.566, 20.605], [6.566, 1.672, 20.327], [5.831, 5.829, 18.494], [3.034, 6.592, 20.3], [6.498, 6.487, 22.446], [5.14, 8.838, 17.326], [1.253, 5.07, 22.929], [3.001, 3.954, 22.647], [8.252, 8.876, 24.469], [1.251, 3.632, 24.463], [8.274, 0.172, 20.766], [10.001, 7.732, 24.037], [4.708, 5.238, 20.785], [3.036, 8.057, 18.84], [9.562, 8.232, 19.569], [6.805, 8.196, 19.368], [6.466, 0.34, 18.823], [10.186, 6.613, 20.426], [4.751, 10.322, 22.945], [2.838, 2.768, 18.573], [10.004, 6.484, 22.45], [10.158, 6.488, 16.823], [8.252, 10.324, 22.947], [6.503, 3.958, 22.65], [8.252, 1.19, 24.422], [3.002, 2.485, 24.045], [1.251, 10.322, 22.946], [10.005, 3.954, 22.645], [8.254, 5.07, 22.926], [1.254, 1.188, 24.421], [4.749, 8.874, 24.465], [10.049, 1.5, 20.277], [4.752, 1.188, 24.42], [8.323, 5.461, 17.202], [4.696, 7.796, 20.67], [5.783, 6.613, 15.668], [2.989, 5.327, 18.686], [6.502, 9.212, 22.657], [8.255, 3.633, 24.46], [6.502, 1.24, 22.463], [6.5, 7.73, 24.036], [1.334, 7.793, 20.59], [8.23, 9.597, 18.953], [8.348, 2.728, 20.525], [4.751, 5.07, 22.928], [3.0, 9.208, 22.654], [8.225, 5.553, 20.54], [10.002, 1.234, 22.464], [1.174, 10.548, 20.775], [8.249, 6.435, 24.4], [4.69, 3.534, 16.668], [2.999, 1.469, 20.261], [1.329, 5.288, 20.834], [10.078, 0.147, 18.643], [4.75, 3.631, 24.461], [8.473, 4.167, 18.914], [4.713, 9.262, 19.259], [6.266, 6.522, 20.335], [1.038, 5.472, 15.921], [2.035, 8.836, 14.259], [2.341, 3.1, 15.746], [0.701, 6.594, 13.524], [5.642, 0.712, 16.405], [6.725, 4.448, 15.403], [6.716, 3.208, 18.629], [10.05, 2.953, 18.644], [6.636, 7.418, 17.16], [3.312, 7.247, 16.397], [1.334, 4.006, 19.198], [10.341, 5.51, 18.766], [4.99, 8.23, 13.132], [10.042, 9.846, 15.827], [0.711, 8.155, 17.413], [4.342, 5.522, 12.677], [9.593, 7.35, 15.159]]}, "run_times": ["melt and quench of 2 cells with the learned potential PET-MAD, 64 runs (161 atoms): 2,143 to 4,355 s each on 4 vCPUs (AMD EPYC, Intel Xeon).", "r²SCAN relaxation, 127 runs (161 atoms): 105 to 1,159 s each on 16 vCPUs (AMD EPYC, Intel Xeon).", "HSE06 single point, 4 runs (161 atoms): 403 to 1,160 s each on 16 vCPUs (AMD EPYC, Intel Xeon)."]}